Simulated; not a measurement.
{"material": "Im-3m Mo(110) on Fm-3m Ir(110)", "family": "joints between two conductors", "design": {"substrate": "Ir", "film": "Mo", "fit": 1}, "method": "One abrupt interface between two stoichiometric slabs in vacuum, at 0 K, with the film strained to the substrate. Indices are on the axes of each space group's standard setting. Each crystal was relaxed beforehand in r²SCAN+rVV10 in VASP. The learned potential PET-MAD ranked its faces and endings, and with D3 chose the arrangement, and but for magnetic metals and some other magnets set the film's thinning and inner displacements and each slab's far face, which DFT holds as they are. r²SCAN+rVV10 in our DFT code (PAW, 480 eV, dipole correction) relaxed up to 6 Å on each side of the interface, and the same atoms of each slab alone, for up to three pairs of endings. The values are those of the pair with the highest work of separation less the cost of its two cuts, which is the potential's less what the bare slabs gain in DFT.", "check_against_measurements": {"summary": "The works were compared with published values for 30 pairs. The 6 pairs of solid elements, whose values rest on estimated surface energies, were 0.27 J/m² off (root mean square), but the 24 of a metal on a carbide, nitride or boride, mostly measured as liquid drops and then raised by 28% (the median by which the solid metals' calculated surface energies exceed their liquids' measured surface tensions), were 1.3 J/m² too high on average, and their differences hardly beat predicting none (1.15 against 1.26 J/m²). The work functions of 41 faces, nearly all of elements, were 0.31 eV off, and 0.11 eV too low on average. Works between other compounds, and the distance, are unchecked. About a fifth of the library was added after this comparison: most of its magnets, ordered alloys and semimetals, every crystal of over 24 atoms, and those with Pr, Nd or a noble gas.", "properties": {"work of separation": {"bar": "missed, with an error in a change of 1.18 J/m², against a bar of 0.45 and 1.44 for predicting no change", "least_change_taken_as_resolved": "1.45 J/m²"}, "contact potential": {"bar": "missed, with an error in a change of 0.41 eV, against a bar of 0.30 and 0.82 for predicting no change", "least_change_taken_as_resolved": "0.45 eV"}}}, "warnings": ["Nothing tests how far the two crystals would react in time, or whether this interface could be grown. Other faces, endings or oxygen contents can give very different values."], "substrate": {"formula": "Ir", "space_group": "Fm-3m", "lattice_lengths_A": [3.833, 3.833, 3.833], "face": "(110)", "cells_in_the_ending": 1, "outer_planes_before_relaxing": "Ir, Ir at 1.4 Å, Ir at 2.7 Å", "bare_work_function_eV": 5.06}, "film": {"formula": "Mo", "space_group": "Im-3m", "lattice_lengths_A": [3.149, 3.149, 3.149], "face": "(110)", "cells_in_the_ending": 1, "outer_planes_before_relaxing": "Mo, Mo at 2.2 Å", "note": "The lattice lengths are the unstrained crystal's, and the bare levels the strained film's.", "bare_work_function_eV": 4.69}, "fit": "3 cells of Mo(110) on 2 of Ir(110), with [1-1-1] along [1-10], in 20.8 Å² and 36 atoms; the film is strained by −0.6% and −0.6% in the plane and +0.5% along its normal", "values": {"work_of_separation_J_per_m2": 5.93, "shortest_distance_across_A": 2.52, "contact_potential_eV": -0.37}, "standard_errors": {}, "definitions": {"work_of_separation_J_per_m2": "The energy to part the interface into two relaxed slabs, with the film still strained.", "shortest_distance_across_A": "The shortest distance between an atom of the substrate and one of the film.", "contact_potential_eV": "The film's work function less the substrate's, on the bare faces that join."}, "search": ["the learned potential PET-MAD, with D3's dispersion, relaxed 32 placings, and has a work of separation of 5.93 J/m² for this one"], "other_endings": [], "bonding": "shortest distance across 2.52 Å (Mo–Ir, the film's atom first); contacts within 1.17 times their covalent radii and 0.7 Å of both atoms' shortest: Mo–Ir 28.9 per nm² at 2.52–2.76 Å", "structure": {"cell_A": [[2.71, 0.0, 0.0], [0.0, 7.665, 0.0], [0.0, 0.0, 38.4]], "symbols": "Ir Ir Ir Ir Ir Ir Ir Ir Ir Ir Ir Ir Ir Ir Ir Ir Ir Ir Mo Mo Mo Mo Mo Mo Mo Mo Mo Mo Mo Mo Mo Mo Mo Mo Mo Mo", "substrate_atoms": 18, "positions_from_the_learned_potential_A": [[0.0, 7.66, 7.29], [1.36, 1.92, 8.49], [0.0, 7.66, 9.89], [1.36, 1.92, 11.27], [0.0, 0.0, 12.59], [1.36, 1.92, 13.96], [2.69, 0.01, 15.32], [1.35, 1.92, 16.71], [0.12, 7.64, 17.98], [0.0, 3.83, 7.29], [1.36, 5.75, 8.49], [0.0, 3.83, 9.89], [1.36, 5.75, 11.27], [0.0, 3.83, 12.59], [1.35, 5.75, 13.96], [0.02, 3.82, 15.32], [1.36, 5.75, 16.67], [2.59, 3.86, 17.98], [0.89, 0.63, 31.11], [2.7, 1.9, 28.96], [0.89, 0.63, 26.73], [2.7, 1.9, 24.5], [0.88, 0.64, 22.24], [2.71, 1.9, 19.89], [2.7, 5.74, 31.11], [1.8, 7.01, 28.96], [2.69, 5.74, 26.73], [1.8, 7.02, 24.51], [2.7, 5.73, 22.34], [1.69, 6.99, 20.13], [1.79, 3.18, 31.11], [0.89, 4.46, 28.96], [1.79, 3.18, 26.73], [0.89, 4.44, 24.51], [1.81, 3.16, 22.24], [1.01, 4.47, 20.14]], "relaxed_positions_A": [[0.0, 7.66, 7.29], [1.36, 1.92, 8.49], [0.0, 7.66, 9.89], [1.36, 1.92, 11.27], [0.0, 0.0, 12.59], [1.35, 1.92, 13.97], [2.7, 0.0, 15.33], [1.35, 1.92, 16.7], [0.11, 7.67, 17.99], [0.0, 3.83, 7.29], [1.36, 5.75, 8.49], [0.0, 3.83, 9.89], [1.36, 5.75, 11.27], [0.0, 3.83, 12.59], [1.35, 5.75, 13.98], [0.01, 3.83, 15.33], [1.35, 5.75, 16.69], [2.59, 3.83, 17.99], [0.9, 0.63, 31.12], [2.71, 1.9, 28.98], [0.9, 0.62, 26.75], [2.71, 1.9, 24.52], [0.88, 0.63, 22.26], [2.71, 1.9, 19.95], [2.71, 5.74, 31.12], [1.8, 7.01, 28.98], [2.7, 5.73, 26.75], [1.81, 7.02, 24.53], [2.7, 5.74, 22.36], [1.69, 6.98, 20.14], [1.8, 3.18, 31.12], [0.9, 4.46, 28.98], [1.8, 3.18, 26.75], [0.9, 4.44, 24.53], [1.82, 3.17, 22.26], [1.01, 4.48, 20.15]], "largest_force_eV_per_A": 0.07}, "run_times": ["structure search with the learned potential PET-MAD and D3 (36 atoms): 70 s on 16 vCPUs (Intel Xeon).", "r²SCAN+rVV10 relaxation of a slab in our DFT code, 3 runs (18 to 36 atoms): 18 to 106 s each on 16 vCPUs (AMD EPYC, Intel Xeon).", "r²SCAN+rVV10 single point of a slab in our DFT code, 3 runs (18 to 36 atoms): 10 to 80 s each on 16 vCPUs (AMD EPYC)."]}